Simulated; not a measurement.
{"formula": "CaPbF6", "space_group": "Fm-3m", "property": "effective masses", "method": {"name": "r²SCAN without spin–orbit coupling or phonons, as the bare bands' conductivity masses, averaged over each edge's carriers at 300 K", "program": "The DFT code and BoltzTraP2 26.3.1", "known_error": "We have no test on bands as narrow as its holes', whose masses depend strongly on the functional, and whose real carriers often hop as small polarons, while in our tests the electrons' masses of 12 semiconductors were 8% off HSE06's."}, "notes": ["The distance to the next band is the least at one k-point, among the states within 0.1 eV of the edge.", "The remaining notes are on the crystal's structure and ground state.", "The gap of a halide in r²SCAN is typically 25 to 35% too narrow, by our tests."], "structure": {"cell": {"a": 8.622}, "sites": [["Ca", "4a", 0, 0, 0], ["Pb", "4b", 0.5, 0.5, 0.5], ["F", "24e", 0.2603, 0, 0]], "relaxed_in": "r²SCAN", "starting_structure": "a calculated one from the Materials Project"}, "values": {"electron_mass_mₑ": 1.1, "electron_density_of_states_mass_mₑ": 1.0, "effective_density_of_conduction_states_at_300_K_per_cm3": 2.5e+19, "conduction_bottom_at": "Γ", "distance_to_the_next_conduction_band_eV": "over 5", "hole_mass_mₑ": 5.6, "hole_density_of_states_mass_mₑ": 21, "effective_density_of_valence_states_at_300_K_per_cm3": 2.4e+21, "valence_top_at": "Γ", "distance_to_the_next_valence_band_eV": 0.0}, "ground_state": {"method": "r²SCAN", "program": "dft", "energy_above_hull_meV_per_atom": 8, "magnetic_order": "none"}, "notes_on_the_results": {"notes": ["Electrons, whose edge lies at Γ: 1.06 mₑ in all directions. Their density-of-states mass, with all bands and valleys, is 1.01 mₑ. At the edge's own wavevector, the next band lies 5.13 eV higher. Among the states within 0.1 eV of the edge, that vertical distance falls to about 5.04 eV.", "Three bands meet at the valence top."]}, "run_times": {"this_property": ["r²SCAN single point with band energies, 4 runs (8 atoms, 4×4×4 k-mesh): from 5 s (bands at 20 k-points) to 12 s (bands at 108 k-points) on 4 vCPUs (AMD EPYC), summing to 33 s.", "r²SCAN single point with band energies, 2 runs (8 atoms, 4×4×4 k-mesh, bands at 320 k-points): 7 to 12 s each on 16 vCPUs (AMD EPYC).", "BoltzTraP2, band interpolation and Boltzmann transport (8 atoms, 9 bands, 176 irreducible k-points): 10 s on 4 vCPUs (Intel Xeon).", "Together these used 7.9 vCPU-minutes."]}}